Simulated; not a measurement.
{"series": "Core levels after a step on bare Cu(111): W(CO)₆ loses one CO after another, the first as it arrives from the gas", "what_changes": "the number of ligands already lost", "about": "These values are gathered from the members' own records, and the series may have further members that aren't given here. A pair of members is compared in the methods that have both. The methods disagree on it if two put it in opposite orders, each by more than any stated margin, and it's otherwise too close to tell if one is within that margin. Signs are counted likewise. A percentage is null where the mean size is within the margin. Agreement between methods doesn't show that they're right.", "quantities": [{"quantity": "W 4f7/2 binding energy from the Fermi level, in eV", "methods_and_checks": ["Plane-wave PAW DFT in VASP 6.6.1, as the difference of total energies with and without a core hole, corrected on a surface for the hole's periodic images. Each functional takes the same structure, which r²SCAN+rVV10 in our DFT code relaxed, mostly from a learned potential's proposal. Each element's binding energies are tied to one measured line, so the functionals' agreement on their size shows little, and it's their changes between members that test them. The runs have a frozen core, and on our test molecules r²SCAN's 2p shifts of Al, Si, P and S were on average 6 to 7% larger than all-electron PySCF's, by up to 0.6 eV, and some metals' were off by as large a share or more. A small shift whose initial- and final-state parts nearly cancel can be off by a larger one. A member with unlike atoms of an element gives the sort that its note names. Unless the quantity names an element, that atom can be of another element from one member to the next, as the one that binds comes first. Outside metals each face has its own zero, its vacuum level, so a change of binding energy between faces includes that of their potentials, and spectra wouldn't show it as it stands. Members can differ in their site and coverage, and their own records have the known errors."], "members": [{"member": "0", "note": "4f7/2 of W in C5O5W, bonded to 5 C, and to 2 Cu of the surface; its sort is unchecked against measurements", "r²SCAN": 31.27, "RPBE": 31.29, "PBEsol": 31.23}, {"member": "1", "note": "4f7/2 of W in C4O4W, bonded to 4 C, and to 4 Cu of the surface; its sort is unchecked against measurements", "r²SCAN": 30.78, "RPBE": 30.8, "PBEsol": 30.76}], "agreement": {"margin": 0.1, "all methods": {"on_each_member's_sign": {"agree": 2, "disagree": 0}, "on_each_pair's_order": {"agree": 1, "disagree": 0}}, "RPBE against r²SCAN": {"on_each_member's_sign": {"agree": 2, "disagree": 0}, "on_each_pair's_order": {"agree": 1, "disagree": 0}, "mean_difference": 0.02, "mean_absolute_difference_as_percent_of_the_mean_size": 0.1, "mean_absolute_difference_in_changes_between_members_as_percent_of_their_mean_size": 0.0}, "PBEsol against r²SCAN": {"on_each_member's_sign": {"agree": 2, "disagree": 0}, "on_each_pair's_order": {"agree": 1, "disagree": 0}, "mean_difference": -0.03, "mean_absolute_difference_as_percent_of_the_mean_size": 0.1, "mean_absolute_difference_in_changes_between_members_as_percent_of_their_mean_size": 4.1}}}, {"quantity": "C 1s binding energy from the Fermi level, in eV", "methods_and_checks": ["Plane-wave PAW DFT in VASP 6.6.1, as the difference of total energies with and without a core hole, corrected on a surface for the hole's periodic images. Each functional takes the same structure, which r²SCAN+rVV10 in our DFT code relaxed, mostly from a learned potential's proposal. Each element's binding energies are tied to one measured line, so the functionals' agreement on their size shows little, and it's their changes between members that test them. The runs have a frozen core, and on our test molecules r²SCAN's 2p shifts of Al, Si, P and S were on average 6 to 7% larger than all-electron PySCF's, by up to 0.6 eV, and some metals' were off by as large a share or more. A small shift whose initial- and final-state parts nearly cancel can be off by a larger one. A member with unlike atoms of an element gives the sort that its note names. Unless the quantity names an element, that atom can be of another element from one member to the next, as the one that binds comes first. Outside metals each face has its own zero, its vacuum level, so a change of binding energy between faces includes that of their potentials, and spectra wouldn't show it as it stands. Members can differ in their site and coverage, and their own records have the known errors."], "members": [{"member": "0", "note": "1s of C in CO, bonded to O, and to 3 Cu of the surface; its sort is unchecked against measurements", "r²SCAN": 285.61, "RPBE": 285.51, "PBEsol": 285.75}, {"member": "1", "note": "1s of C in CO, bonded to O, and to 3 Cu of the surface; its sort is unchecked against measurements", "r²SCAN": 285.63, "RPBE": 285.53, "PBEsol": 285.76}], "agreement": {"margin": 0.1, "all methods": {"on_each_member's_sign": {"agree": 2, "disagree": 0}, "on_each_pair's_order": {"agree": 0, "disagree": 0, "too_close_to_tell": 1}}, "RPBE against r²SCAN": {"on_each_member's_sign": {"agree": 2, "disagree": 0}, "on_each_pair's_order": {"agree": 0, "disagree": 0, "too_close_to_tell": 1}, "mean_difference": -0.1, "mean_absolute_difference_as_percent_of_the_mean_size": 0.0, "mean_absolute_difference_in_changes_between_members_as_percent_of_their_mean_size": null}, "PBEsol against r²SCAN": {"on_each_member's_sign": {"agree": 2, "disagree": 0}, "on_each_pair's_order": {"agree": 0, "disagree": 0, "too_close_to_tell": 1}, "mean_difference": 0.135, "mean_absolute_difference_as_percent_of_the_mean_size": 0.0, "mean_absolute_difference_in_changes_between_members_as_percent_of_their_mean_size": null}}}, {"quantity": "O 1s binding energy from the Fermi level, in eV", "methods_and_checks": ["Plane-wave PAW DFT in VASP 6.6.1, as the difference of total energies with and without a core hole, corrected on a surface for the hole's periodic images. Each functional takes the same structure, which r²SCAN+rVV10 in our DFT code relaxed, mostly from a learned potential's proposal. Each element's binding energies are tied to one measured line, so the functionals' agreement on their size shows little, and it's their changes between members that test them. The runs have a frozen core, and on our test molecules r²SCAN's 2p shifts of Al, Si, P and S were on average 6 to 7% larger than all-electron PySCF's, by up to 0.6 eV, and some metals' were off by as large a share or more. A small shift whose initial- and final-state parts nearly cancel can be off by a larger one. A member with unlike atoms of an element gives the sort that its note names. Unless the quantity names an element, that atom can be of another element from one member to the next, as the one that binds comes first. Outside metals each face has its own zero, its vacuum level, so a change of binding energy between faces includes that of their potentials, and spectra wouldn't show it as it stands. Members can differ in their site and coverage, and their own records have the known errors."], "members": [{"member": "0", "note": "1s of O in CO, bonded to C; its sort is unchecked against measurements", "r²SCAN": 531.34, "RPBE": 531.32, "PBEsol": 531.42}, {"member": "1", "note": "1s of O in CO, bonded to C; its sort is unchecked against measurements", "r²SCAN": 531.35, "RPBE": 531.33, "PBEsol": 531.43}], "agreement": {"margin": 0.1, "all methods": {"on_each_member's_sign": {"agree": 2, "disagree": 0}, "on_each_pair's_order": {"agree": 0, "disagree": 0, "too_close_to_tell": 1}}, "RPBE against r²SCAN": {"on_each_member's_sign": {"agree": 2, "disagree": 0}, "on_each_pair's_order": {"agree": 0, "disagree": 0, "too_close_to_tell": 1}, "mean_difference": -0.02, "mean_absolute_difference_as_percent_of_the_mean_size": 0.0, "mean_absolute_difference_in_changes_between_members_as_percent_of_their_mean_size": null}, "PBEsol against r²SCAN": {"on_each_member's_sign": {"agree": 2, "disagree": 0}, "on_each_pair's_order": {"agree": 0, "disagree": 0, "too_close_to_tell": 1}, "mean_difference": 0.08, "mean_absolute_difference_as_percent_of_the_mean_size": 0.0, "mean_absolute_difference_in_changes_between_members_as_percent_of_their_mean_size": null}}}, {"quantity": "shift from the substrate's own line, of a surface atom that the species has changed, in eV", "methods_and_checks": ["Plane-wave PAW DFT in VASP 6.6.1, as the difference of total energies with and without a core hole, corrected on a surface for the hole's periodic images. Each functional takes the same structure, which r²SCAN+rVV10 in our DFT code relaxed, mostly from a learned potential's proposal. Each element's binding energies are tied to one measured line, so the functionals' agreement on their size shows little, and it's their changes between members that test them. The runs have a frozen core, and on our test molecules r²SCAN's 2p shifts of Al, Si, P and S were on average 6 to 7% larger than all-electron PySCF's, by up to 0.6 eV, and some metals' were off by as large a share or more. A small shift whose initial- and final-state parts nearly cancel can be off by a larger one. A member with unlike atoms of an element gives the sort that its note names. Unless the quantity names an element, that atom can be of another element from one member to the next, as the one that binds comes first. Outside metals each face has its own zero, its vacuum level, so a change of binding energy between faces includes that of their potentials, and spectra wouldn't show it as it stands. Members can differ in their site and coverage, and their own records have the known errors."], "members": [{"member": "0", "note": "2p3/2 of surface Cu bonded to 9 Cu, and to C of the species; the mean of 2 at -0.15 and 3 at 0.20 in r²SCAN; its sort is unchecked against measurements", "r²SCAN": 0.06, "RPBE": 0.05, "PBEsol": 0.05}, {"member": "1", "note": "2p3/2 of surface Cu bonded to 9 Cu, and to C of the species; its sort is unchecked against measurements", "r²SCAN": 0.17, "RPBE": 0.16, "PBEsol": 0.16}], "agreement": {"margin": 0.1, "all methods": {"on_each_member's_sign": {"agree": 1, "disagree": 0, "too_close_to_tell": 1}, "on_each_pair's_order": {"agree": 1, "disagree": 0}}, "RPBE against r²SCAN": {"on_each_member's_sign": {"agree": 1, "disagree": 0, "too_close_to_tell": 1}, "on_each_pair's_order": {"agree": 1, "disagree": 0}, "mean_difference": -0.01, "mean_absolute_difference_as_percent_of_the_mean_size": 8.7, "mean_absolute_difference_in_changes_between_members_as_percent_of_their_mean_size": 0.0}, "PBEsol against r²SCAN": {"on_each_member's_sign": {"agree": 1, "disagree": 0, "too_close_to_tell": 1}, "on_each_pair's_order": {"agree": 1, "disagree": 0}, "mean_difference": -0.01, "mean_absolute_difference_as_percent_of_the_mean_size": 8.7, "mean_absolute_difference_in_changes_between_members_as_percent_of_their_mean_size": 0.0}}}]}